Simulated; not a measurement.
{"formula": "KCoMnCl5", "space_group": "C2/c", "property": "orbital make-up of the electronic states", "method": {"name": "r²SCAN+U+rVV10 (U = 2.3 eV on Co and 1.7 eV on Mn), with Löwdin's projections of the states", "program": "our DFT code", "known_error": "In our tests on eleven compounds of Cr to Ni, VASP's U, which acts on other orbitals than our DFT code's, gave the d states 1 to 9 points more of the valence edge, in one made the lowest empty state another band's, and moved the d states' centre up by up to 0.4 eV and the anion's p down by up to 0.6 in the five where those were compared, while another choice of orbitals often changes a share by 10 to 60% of itself."}, "notes": ["Our DFT code projects the states on free atoms' orbitals, made orthogonal by Löwdin's method, and our own script averages over energy, so counts and shares are approximate.", "A shell's centre is the mean energy of the middle 80% of its filled states, over all its element's atoms, and its marks are the means around their 10% and 90% points. Its count includes its share of the bonds, so a formally empty shell has one too.", "Energies are from the valence-band top, and states are counted down to −12 eV, or −17 for K 3p and Cl 3p. A shell may have gaps between its marks, so its centre is a mean and needn't be a level. Weight in a distant band can pull a mark far out, and the centre too.", "The U lowers the filled states of the shell that it acts on and raises the empty ones, so these figures depend on its size.", "The shares of the highest filled and the lowest empty state are means over any states that are degenerate with them. Those within 0.3 eV can differ, since a flatter band nearby can outweigh that state.", "The rest of the states lies in shells that aren't named, such as most elements' outer s, or in no orbital, as between the atoms. Most metals' empty p shells aren't projected on, so their neighbours' counts and shares take in part of that weight.", "The remaining notes are on the crystal's structure and ground state.", "A non-collinear magnetic order, of which none was calculated, may be lower.", "In our tests on five chlorides and bromides, the gap in r²SCAN with a U was up to 1.5 eV too narrow.", "r²SCAN+U+rVV10 can choose the wrong magnetic order, or give one to a crystal that really has none."], "caution": "The crystal's structure or ground state is in some doubt; see the notes after the results.", "structure": {"cell": {"a": 8.495, "b": 11.391, "c": 9.063, "beta": 111.8}, "sites": [["K", "4e", 0, 0.3467, 0.25], ["Co", "4e", 0, 0.6847, 0.25], ["Mn", "4a", 0, 0, 0], ["Cl", "4e", 0, 0.0772, 0.25], ["Cl", "8f", 0.1188, 0.2037, 0.6113], ["Cl", "8f", 0.1868, 0.4297, 0.9448]], "relaxed_in": "r²SCAN+U+rVV10 (U = 2.3 eV on Co and 1.7 eV on Mn)", "starting_structure": "a calculated one from the Alexandria database"}, "values": {"filled_shells": {"K 3p": {"electrons_per_atom": 6.0, "centre_eV": -11.88, "lower_mark_eV": -11.9, "upper_mark_eV": -11.8}, "Co 3d": {"electrons_per_atom": 7.2, "centre_eV": -3.22, "lower_mark_eV": -5.1, "upper_mark_eV": -0.8}, "Mn 3d": {"electrons_per_atom": 5.2, "centre_eV": -2.71, "lower_mark_eV": -4.1, "upper_mark_eV": -0.6}, "Cl 3p": {"electrons_per_atom": 5.7, "centre_eV": -2.23, "lower_mark_eV": -4.1, "upper_mark_eV": -0.9}}, "shares_within_0.3_eV_of_the_valence_band_top_percent": {"Cl 3p": 59, "Mn 3d": 32, "Co 3d": 7, "the rest": 2}, "shares_within_0.3_eV_of_the_conduction_band_bottom_percent": {"Co 3d": 85, "Cl 3p": 9, "Mn 3d": 1, "the rest": 5}, "shares_of_the_highest_filled_state_percent": {"Cl 3p": 58, "Mn 3d": 31, "Co 3d": 9, "the rest": 2}, "shares_of_the_lowest_empty_state_percent": {"Co 3d": 84, "Cl 3p": 7, "Mn 3d": 2, "the rest": 8}}, "ground_state": {"method": "r²SCAN+U+rVV10", "program": "our DFT code", "energy_above_hull_meV_per_atom": 35, "magnetic_order": "antiferromagnetic"}, "notes_on_the_results": {"notes": ["The highest energy at which K 3p holds most of the states is −11.79 eV, and the next band begins 6.55 eV above that.", "The remaining notes are on the crystal's structure and ground state.", "In rougher runs, whose k-points may differ, another magnetic order lies only 0.8 meV per Co or Mn atom above the one that is given, and has a gap in r²SCAN+U+rVV10 that is about 0.4 eV narrower.", "The electrons with a U may settle in several states, and this is the lowest that a search found in this cell."]}, "run_times": {"this_property": ["Our DFT code, r²SCAN+U+rVV10 single point with density of states (32 atoms, 36 k-points, 280-point k-mesh for the density of states, spin-polarised): 10 min on 16 vCPUs (Intel Xeon)."]}}